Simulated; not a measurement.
{"formula": "CaZn6Ga2", "space_group": "P4/mmm", "property": "orbital make-up of the electronic states", "method": {"name": "r²SCAN, with Löwdin's projections of the states", "program": "our DFT code", "known_error": "In our tests on 61 crystals, our DFT code and VASP agreed within 0.05 eV on a centre and 1 point on a share nine times in ten, but another choice of orbitals often changes a share by 10 to 60% of itself, and typically moves a centre by 0.1 eV, or by 0.3 for an early metal's d and 0.7 for a metal's p."}, "notes": ["Our DFT code projects the states on free atoms' orbitals, made orthogonal by Löwdin's method, and our own script averages over energy, so counts and shares are approximate.", "A shell's centre is the mean energy of the middle 80% of its filled states, over all its element's atoms, and its marks are the means around their 10% and 90% points. Its count includes its share of the bonds, so a formally empty shell has one too.", "In our tests against measurement (in arXiv:1505.05245 and arXiv:2007.11150), r²SCAN put the d states of Zn and Cd 1.6 to 3.2 eV too high.", "Energies are from the Fermi level, and states are counted down to −17 eV. A shell may have gaps between its marks, so its centre is a mean and needn't be a level. Weight in a distant band can pull a mark far out, and the centre too.", "Densities of states are of both spins, and are converged to about 5%, except beside narrow peaks and in dips. Those at the Fermi level are averaged over about 0.1 eV, so beside a steep edge they take in its tail.", "The empty d shell of Ca is projected on for the shares, and not for the counts.", "The d shell of Ca is wide enough to take in part of the neighbours' states, so its weight at the Fermi level can be too high."], "caution": "Some of these results are doubtful; see the notes after them.", "structure": {"cell": {"a": 4.132, "c": 8.797}, "sites": [["Ca", "1a", 0, 0, 0], ["Zn", "1b", 0, 0, 0.5], ["Zn", "1d", 0.5, 0.5, 0.5], ["Zn", "4i", 0, 0.5, 0.3047], ["Ga", "2h", 0.5, 0.5, 0.1413]], "relaxed_in": "r²SCAN", "starting_structure": "a calculated one from the Alexandria database"}, "values": {"filled_shells": {"Zn 3d": {"electrons_per_atom": 10.0, "centre_eV": -7.88, "lower_mark_eV": -8.5, "upper_mark_eV": -7.4}, "Ga 4s": {"electrons_per_atom": 1.4, "centre_eV": -6.91, "lower_mark_eV": -9.7, "upper_mark_eV": -2.1}, "Ga 4p": {"electrons_per_atom": 3.3, "centre_eV": -3.08, "lower_mark_eV": -7.5, "upper_mark_eV": -0.6}}, "states_at_the_fermi_level_per_eV_per_atom": 0.24, "mean_states_per_eV_per_atom_in_ranges_from_the_fermi_level": {"−1.5 to 0 eV": 0.29, "−0.3 to 0 eV": 0.26, "0 to 0.3 eV": 0.24, "0 to 1.5 eV": 0.25}, "shares_at_the_fermi_level_percent": {"Ga 4p": 32, "Ca 3d": 12, "Ga 4s": 6, "Zn 3d": 2, "the rest": 49}, "states_at_the_fermi_level_per_eV_per_atom_of_its_element": {"Ca 3d": 0.26, "Zn 3d": 0.008, "Ga 4s": 0.061, "Ga 4p": 0.35}}, "ground_state": {"method": "r²SCAN", "program": "our DFT code", "energy_above_hull_meV_per_atom": 67, "magnetic_order": "none"}, "notes_on_the_results": {"notes": ["Within 1.5 eV of the Fermi level the density of states, per eV and atom and averaged over about 0.1 eV, is highest (0.38) at the upper end of that range. Within 1.5 eV of the Fermi level it is lowest (0.17) at +0.80 eV.", "The rest of the states lies in shells that aren't named, such as most elements' outer s, or in no orbital, as between the atoms. At the Fermi level it is so large that the named shells are a poor description. Most metals' empty p shells aren't projected on, so their neighbours' counts and shares take in part of that weight."]}, "run_times": {"this_property": ["Our DFT code, r²SCAN single point with density of states, 2 runs (9 atoms, 324 k-points, 2,048-point k-mesh for the density of states): 13 to 17 s each on 16 vCPUs (AMD EPYC).", "Of these, the runs added for the analysis of the shells (methods run: r²SCAN) used 3.5 vCPU-minutes.", "Of these, the runs added for the analysis of the Fermi level (methods run: r²SCAN) used 4.5 vCPU-minutes.", "A calculation may also rest on runs that weren't added for it."]}}